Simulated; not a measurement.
{"formula": "Sc2ZrZn5", "space_group": "I4/mmm", "property": "orbital make-up of the electronic states", "method": {"name": "r²SCAN, with Löwdin's projections of the states", "program": "our DFT code", "known_error": "In our tests on 61 crystals, our DFT code and VASP agreed within 0.05 eV on a centre and 1 point on a share nine times in ten, but another choice of orbitals often changes a share by 10 to 60% of itself, and typically moves a centre by 0.1 eV, or by 0.3 for an early metal's d and 0.7 for a metal's p."}, "notes": ["Our DFT code projects the states on free atoms' orbitals, made orthogonal by Löwdin's method, and our own script averages over energy, so counts and shares are approximate.", "A shell's centre is the mean energy of the middle 80% of its filled states, over all its element's atoms, and its marks are the means around their 10% and 90% points. Its count includes its share of the bonds, so a formally empty shell has one too.", "In our tests against measurement (in arXiv:1505.05245 and arXiv:2007.11150), r²SCAN put the d states of Zn and Cd 1.6 to 3.2 eV too high.", "Energies are from the Fermi level, and states are counted down to −17 eV. A shell may have gaps between its marks, so its centre is a mean and needn't be a level. Weight in a distant band can pull a mark far out, and the centre too.", "Densities of states are of both spins, and are converged to about 5%, except beside narrow peaks and in dips. Those at the Fermi level are averaged over about 0.1 eV, so beside a steep edge they take in its tail.", "The rest of the states lies in shells that aren't named, such as most elements' outer s, or in no orbital, as between the atoms. Most metals' empty p shells aren't projected on, so their neighbours' counts and shares take in part of that weight.", "The d shell of Sc is wide enough to take in part of the neighbours' states, so its weight in the filled states and at the Fermi level can be too high."], "caution": "The crystal's structure or ground state is in some doubt; see the notes after the results.", "structure": {"cell": {"a": 4.518, "c": 13.403}, "sites": [["Sc", "4e", 0, 0, 0.2602], ["Zr", "2a", 0, 0, 0], ["Zn", "2b", 0, 0, 0.5], ["Zn", "8g", 0, 0.5, 0.1188]], "relaxed_in": "r²SCAN", "starting_structure": "a calculated one from the Alexandria database"}, "values": {"filled_shells": {"Sc 3d": {"electrons_per_atom": 2.3, "centre_eV": -1.75, "lower_mark_eV": -5.0, "upper_mark_eV": -0.2}, "Zr 4d": {"electrons_per_atom": 4.0, "centre_eV": -2.26, "lower_mark_eV": -6.0, "upper_mark_eV": -0.7}, "Zn 3d": {"electrons_per_atom": 9.9, "centre_eV": -7.63, "lower_mark_eV": -8.0, "upper_mark_eV": -7.3}}, "states_at_the_fermi_level_per_eV_per_atom": 0.51, "mean_states_per_eV_per_atom_in_ranges_from_the_fermi_level": {"−1.5 to 0 eV": 0.49, "−0.3 to 0 eV": 0.41, "0 to 0.3 eV": 0.52, "0 to 1.5 eV": 0.65}, "shares_at_the_fermi_level_percent": {"Sc 3d": 61, "Zr 4d": 18, "Zn 3d": 2, "the rest": 20}, "states_at_the_fermi_level_per_eV_per_atom_of_its_element": {"Sc 3d": 1.23, "Zr 4d": 0.72, "Zn 3d": 0.013}}, "ground_state": {"method": "r²SCAN", "program": "our DFT code", "energy_above_hull_meV_per_atom": 76, "magnetic_order": "ferromagnetic"}, "notes_on_the_results": {"notes": ["Within 1.5 eV of the Fermi level the density of states, per eV and atom and averaged over about 0.1 eV, is highest (1.02) at +1.40 eV. Within 1.5 eV of the Fermi level it is lowest (0.25) at −0.45 eV.", "The remaining notes are on the crystal's structure and ground state.", "DFT often gives a metal weak moments that the real one lacks, so this one's may not be real."]}, "run_times": {"this_property": ["Our DFT code, r²SCAN single point with density of states (8 atoms, 8×8×8 k-mesh, 15×15×15 k-mesh for the density of states, spin-polarised): 25 s on 16 vCPUs (AMD EPYC)."]}}